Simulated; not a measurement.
{"formula": "TiOBr", "space_group": "Pmmn", "property": "the band gap in the modified Becke–Johnson potential, a semilocal stand-in for a hybrid", "method": {"name": "the mBJ potential, starting from the crystal as relaxed in r²SCAN+U+rVV10 (U = 1.4 eV on Ti)", "program": "VASP 6.6.1", "run_in": "mBJ", "in_general": "Tran and Blaha's potential (2009) is made for gaps. It is self-consistent on the ground state's structure and magnetic order, without spin–orbit coupling. In our tests against measured gaps, it erred by 0.2 eV without bias for 29 common s–p semiconductors, where r²SCAN was 0.55 too low. mBJ averaged 0.7 too low for wide-gap insulators, 0.4 for empty d shells and 1.3 for copper(I). Open d shells can be far off. VASP gives the potential and its levels, and our own scripts find the band edges.", "caveats": ["The authors of mBJ fitted its two parameters to the measured band gaps of 23 solids, and this crystal may have been among them."]}, "structure": {"origin_choice": 2, "cell": {"a": 3.522, "b": 3.777, "c": 8.505}, "sites": [["Ti", "2a", 0.25, 0.25, 0.1106], ["O", "2b", 0.25, 0.75, 0.0495], ["Br", "2b", 0.25, 0.75, 0.6706]], "relaxed_in": "r²SCAN+U+rVV10 (U = 1.4 eV on Ti)", "starting_structure": "a measured one from the Crystallography Open Database"}, "values": {"band_gap_in_mBJ_in_eV": 1.49, "excess_of_the_least_direct_gap_over_the_band_gap_in_mBJ_in_eV": 0.13}, "notes_on_the_results": {"notes": ["Band gap in mBJ, by VASP, on the structure and in the magnetic order that r²SCAN+U+rVV10 gave: 1.49 eV, indirect. The least direct gap is 1.62 eV. That is in the zone of the magnetic cell, which is twice as large as the crystal's primitive cell and folds its bands. It has no U, but was started by a run in r²SCAN with one, in the ground state's filling of the d orbitals, and kept that filling.", "The potential's strength c, which follows from the cell's mean of |∇ρ|/ρ, is 1.35. Becke and Johnson's own potential has c = 1.", "Band gap in r²SCAN+U+rVV10 itself, by our DFT code in the ground state: 1.30 eV, indirect.", "Moments within atomic spheres in mBJ: Ti 0.69 μB (r²SCAN+U+rVV10 has 0.68)."]}, "run_times": {"this_calculation": ["VASP, mBJ ground state and band-edge search, including its r²SCAN+U start (12 atoms, 40 k-points, spin-polarised): 86 min on 16 vCPUs (AMD EPYC)."]}}